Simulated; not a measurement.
{"formula": "BaAgScSe2S", "space_group": "Cmcm", "property": "electric field gradients and quadrupole couplings", "method": {"name": "r²SCAN", "program": "dft", "known_error": "In our tests on 74 crystals, 83 quadrupole couplings of various elements lay typically 10% from the measured ones, and within 25% four times in five, though small ones can be far off."}, "notes": ["The gradients are for atoms at rest. Vzz is the tensor's principal value of largest size. A coupling is the size of eQVzz/h, for the isotope's tabulated quadrupole moment Q (Stone, IAEA, INDC(NDS)-0833, 2021).", "The remaining notes are on the crystal's structure and ground state.", "r²SCAN puts Cu's and Ag's filled d levels too high, so such a compound's gap is typically 0.6 to 1.1 eV too narrow, and can close."], "caution": "Some of these results are doubtful; see the notes after them.", "values": {"sites": {"Ag": {"Vzz_1e21_V_per_m2": 0.67, "asymmetry": 0.94}, "Ba": {"Vzz_1e21_V_per_m2": 3.1, "asymmetry": 0.08, "isotope": "137Ba", "quadrupole_coupling_size_MHz": 17.7, "highest_NQR_line_MHz": 8.87}, "Sc": {"Vzz_1e21_V_per_m2": 1.39, "asymmetry": 0.04, "Vzz_axis": "at 42° to its shortest bond (to S)", "isotope": "45Sc", "quadrupole_coupling_size_MHz": 7.4, "highest_NQR_line_MHz": 1.59}, "Se": {"Vzz_1e21_V_per_m2": 6.73, "asymmetry": 0.64}, "S": {"Vzz_1e21_V_per_m2": -1.33, "asymmetry": 0.62, "isotope": "33S", "quadrupole_coupling_size_MHz": 2.23, "highest_NQR_line_MHz": 1.19}}}, "structure": {"cell": {"a": 4.128, "b": 13.906, "c": 10.249}, "sites": [["Ag", "4c", 0, 0.47, 0.25], ["Ba", "4c", 0, 0.7429, 0.25], ["Sc", "4a", 0, 0, 0], ["Se", "8f", 0, 0.3674, 0.0411], ["S", "4c", 0, 0.0711, 0.25]], "relaxed_in": "r²SCAN", "starting_structure": "a calculated one from the Open Quantum Materials Database"}, "ground_state": {"method": "r²SCAN", "program": "dft", "energy_above_hull_meV_per_atom": 35, "magnetic_order": "none"}, "notes_on_the_results": {"notes": ["Among the atoms of Sc, Vzz lies along 2 different directions.", "Where the asymmetry is near 1, Vzz's sign and axis say little."]}, "run_times": {"this_property": ["r²SCAN single point with electric field gradients (12 atoms, 144 k-points): 23 s on 4 vCPUs (AMD EPYC)."]}}